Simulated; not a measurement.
{"film": "W", "face": "W(110)", "precursor": "WH2Cp2", "co_reactants": ["O3"], "abbreviations": {"CpH": "cyclopentadiene, C5H6", "Cp": "cyclopentadienyl, C5H5"}, "about": "A calculated cycle of thermal atomic layer deposition (ALD), in growth on one face of the film itself, so it says nothing of nucleation on another material. Its values are calculated, and use a measurement only where they say so. The precursor and the process may never have been tried, and volatility wasn't calculated. * marks an adsorbed species, (g) a gas and (s) a solid. Formulas show which atoms are joined, and no multiple bonds.", "caveat": "In rev-vdW-DF2's tests of this slab with Cl, CO and an adatom, a finer k-mesh than the energies' moved an energy of adsorption by up to 0.04 eV (2.1%), a wider cell (where the site was the same) by 0.010 eV (0.5%), and more held layers by 0.02 eV (0.8%), where the percentages are of those energies' mean size.", "series": ["Thermal ALD on W(110) with O3, in which the metal's precursor changes", "Thermal ALD on W(110) from WH2Cp2, in which the co-reactant changes", "Thermal ALD from WH2Cp2 and O3, in which the film or its face changes"], "conditions": "WH2Cp2 at 10 Pa for 2 s, then O3 at 100 Pa for 10 s, each followed by 5 s in vacuum.", "method": {"slab": "The slab was cut from the crystal at rev-vdW-DF2's lattice (a = 3.172 Å), and is 6.7 Å thick, with its lowest 50% of atoms held.", "dft": "Plane-wave PAW DFT in our DFT code. Each adsorbed fragment and each step was calculated alone on a slab about 11 to 14 Å wide. Learned potentials proposed poses and paths, and rev-vdW-DF2 gave the structures and the adsorbates' harmonic vibrations. r²SCAN+rVV10, optB88-vdW and RPBE are single points on those. optB88-vdW is close kin to rev-vdW-DF2, so their agreement shows little. RPBE has no dispersion, and can leave a molecule unbound on those structures, which acts as a false barrier to its landing, so its kinetics means little for bulky precursors.", "network": "The steps were listed by rule: the loss of each ligand, the scissions of small fragments, chosen transfers of H and of ligands, and the ways to volatile products. A step outside that list may be faster. A metal complex or silane that any of our cycles doses is taken only in the pose in which it lands, even where a step makes it on the face. Some have a form that is lower by 0.2 to about 2 eV, so such a step can be far too slow. A larger ligand breaks down only by the one or two routes that a rough search with the learned potential PET-MAD found easiest, and takes H in one order. That choice matters: for one Ru precursor, adding other cycles' carbon fragments cut the growth 7 to 600 times, and the precursor's own deposition thousands of times.", "rates": "Harmonic transition-state theory, on the adsorbates' own modes less a saddle's lowest, with those under 50 cm⁻¹ raised to that, and ideal gases with their full entropy. There's no tunnelling, and equivalent paths count once. Diffusion and a molecule's landing in its adsorbed state are assumed to have no barrier. An atom joins or leaves a solid, with no barrier, as a bare adatom. On a flat face a lone one usually lies well above the solid, so the last ligand may leave more easily at a real step or island. A metal atom can also do so with one of the face's O, as at a kink, and in a further run with one halogen. Either can give etching, which may or may not be real. Where DFT's layers of a compound film's own elements, or of Al or Zn, gather into islands, atoms also pass straight between those and the solids, which can speed etching as well as growth, though a step's values are a lone adatom's. Other atoms first have to leave theirs.", "simulation": "Our own mean-field rate equations, with 15 sites a nm² and nothing fitted to measurements, ran from the clean face for up to 100 cycles. Residues can go on building up for thousands, so even a growth that isn't marked as still changing may later fall, or stop. By-products never return, one with a metal, Si or B but no C or H leaves no faster than its vapour pressure in that functional allows (where it isn't also a reactant, and the calculated solids and 100 Pa of O2 can make it up; RPBE's is often many powers of ten above the others', and can give false etching), and the face keeps its structure. In a cycle, residues stay on top and block the face, and a solid that their chemical potentials favour is only noted. The precursor was also run by itself, on the steps that all its cycles on this face share, and once more with its metal's carbides, nitrides, oxides and phosphides free to grow and one atomic layer of the film within reach. Any carbon of its own can also become graphite, with no barrier, in a third such run, and in no other. In those three its own O, and its N except on a nitride, are crowded as its other fragments are. No other solid has a surface of its own, so the model can miss the growth of an oxide that ends a real window. The cycles ended sooner only where they repeated exactly, or were very slow to integrate. Any others are marked as still changing if their deposit varied by over 5% plus 0.005 atoms a nm² in the last 30, unless they swing. A swing's mean can depend on the time steps. Bare foreign adatoms that are under 1e-20 a site name no solid, unless the face also holds islands of them, or bare carbon chains.", "crowding": "A fragment's binding weakens as in DFT's layers of it, or of one with the same two or more atoms other than H, and steeply beyond the densest, which a small cell can make too sharp for a large ligand. Any other, and NH3, is raised by the layer's spreading pressure times its van der Waals footprint, and if it's volatile by at most its binding. Any attraction in DFT's layers is left out, unless single atoms gather into islands. A gas with a calculated vapour pressure counts as volatile above 1e-4 Pa, a sharp switch that can itself start or stop the growth. Only this cycle's own layers lend their curves, so another cycle on this face may crowd the same fragment differently. A molecule that may lie on top of the layer takes almost no room, so one that evaporates slowly can pile up past a layer. A metal complex's saddle is raised as its reactants are, and any other by the mean of its two sides. There are no hydrogen bonds between unlike species, so NH3 and H2O are hindered too much. In 5678 of our rev-vdW-DF2 calculations of a fragment or a saddle in a layer of another, made after this rule was chosen, the mean rise was 0.52 eV, and 0.80 eV by this rule, whose mean error was 0.50 eV (77% of the rises' mean size). 40% of those layers were of O, CO, Cl or F, and 75% on pure metals. A full layer can jam, since a step's products need their whole size in it, which can give a false lack of growth. Growth can be very sensitive to those sizes: making one residue 7% smaller cut one cycle's a hundredfold, and giving fragments that differ only in H their own sizes, in place of one, moved some onsets by over 200 K, in several functionals alike. The model also assumes that H crowds only H, that bare metal atoms crowd only each other, that a co-reactant's own O, N, halogen, Si, B, Al or Zn species crowd only each other (but for O beside a halide or oxide precursor), and that all the rest crowd each other. In DFT's layers those groups do crowd each other. The assumption stands in for a real layer's defects and for reactions on top of it, so the groups' amounts can add up to more than a real face holds. One further run has a single group. Where a layer was calculated in two cells, and its lone fragment binds more strongly in the wider one than in the narrower, that gain is left out, as is any smaller repulsion."}, "checks_against_measurements": ["This model missed our pass mark against published processes (70% of each outcome right, and temperatures within 50 K, better than guessing their median and 75% in order). So did an earlier version, whose cases guided its changes. It ran at its own doses, on flat faces, and is fitted to no case, but wasn't built blind to any. Growth counted, self-limited or not, at any temperature that the paper tried, unless one foreign solid stayed favoured. The figures are rev-vdW-DF2's. Its new cases are too few for a pass. Of 6 processes that grew the metal, it grew it in 3, but all of those are just old cases with one more dose. In 6 that grew an oxide or a nitride, it grew no metal, but nothing else either. For 7 precursors, its temperatures of decomposition were a mean 219 K from the published ones (42% of the absolute temperature; +162 K with its sign), or 120 K (23%; +40 K) if their carbon can become graphite, against 85 K for guessing their median. Many of the published ones are only upper bounds, and one is disputed. On the old cases, which are no test of the changes, it grew the metal in 19 of the 24 that did (RPBE in 4, and rev-vdW-DF2 in 2 if every adsorbate crowds every other), and wrongly in 3 of the 11 that didn't. It was off by 78 K (16%; +58 K) in 18 lowest reported temperatures of growth, against 47 K for guessing, and by 267 K (50%; +255 K) in 8 of decomposition, or 126 K (24%; +37 K) with graphite, against 86 K. Temperatures outside 50 to 650 °C count as those ends, and without graphite 9 of the 15 precursors didn't decompose below 650 °C. Most of the processes that grew the metal burn the ligands of Ru, Rh or Ir, and none confirms the model's growth from a chloride, or of a silicide or an aluminide.", "The model also missed our pass mark on published processes for Co, Cu, Ni, Pt, W and four nitrides, with no silicide or aluminide among them. They were listed beforehand, but the model was then changed after runs on closely related cycles, and a few weren't calculated. In rev-vdW-DF2 it grew the metal in 13 of 15 that did (7 if every adsorbate crowds every other, and 4 in RPBE), though two of those were only a Cu precursor's own decomposition. The count stayed at 13 until more of nitrogen's steps were added, which made it 14, but that came after these results had been seen, so the gain is no test. It grew the metal in just 2 of 12 more that had been set aside as poorer tests. It grew a conducting nitride in 2 of 10 that did, and only from 450 °C. Of 28 that gave an oxide, another nitride or nothing, it wrongly grew the conductor in 11 (4 with that crowding), and nothing in 14. With O₂ or O₃ as the only co-reactant, all 12 processes of Co, Cu, Ni and W really gave oxides, but it gave the metal in 7. It was off by a mean 122 K (23% of the absolute temperature; +89 K with its sign) in 11 lowest reported temperatures of growth, most of all on the nitrides, against 79 K for guessing their median. In 11 temperatures of decomposition, many only bounds and none on Cu or Ni, it was off by 264 K (51%; +264 K), or 135 K (26%; +84 K) with graphite, against 66 K. Those figures count as 650 °C the 2 that didn't grow below that, and the 7 that didn't decompose (1 with graphite).", "Against the tabulated enthalpies of 26 whole reactions of 12 precursors (halides, carbonyls and RuO₄), for each molecule of precursor, the mean absolute error was 1.57 eV (47% of the mean size) in rev-vdW-DF2, 1.59 (47%) in r²SCAN+rVV10, 1.94 (57%) in optB88-vdW and 1.76 (52%) in RPBE. Every one was too far uphill in every method, so the methods' spread doesn't show this error. VASP repeated three of them in all but RPBE, and was a further 0.05 to 0.36 eV uphill (2% to 13% of the error). In rev-vdW-DF2, 93 differences between them of over 0.3 eV (5.1 on average) were 15% off, and 95% had the right sign. So rev-vdW-DF2 missed our pass mark (0.5 eV and 15%). For 3 that burn two precursors' ligands, the mean absolute error was 5.53 eV (8.9% of the mean size) in rev-vdW-DF2, 4.46 (7.1%) in r²SCAN+rVV10, 5.67 (9.1%) in optB88-vdW and 4.88 (7.8%) in RPBE. So rev-vdW-DF2 missed our pass mark (the same).", "Against 15 barriers of small molecules on Ru, Rh, Ir and NiAl, derived from measurements (three are those of functionals that match molecular beams, one of them RPBE), the mean absolute error was 0.41 eV (46% of the mean size) in rev-vdW-DF2, 0.50 (55%) in r²SCAN+rVV10, 0.35 (39%) in optB88-vdW and 0.16 (18%) in RPBE. On average rev-vdW-DF2 put the 7 from the gas 0.56 eV (77%) too low, the 5 splittings on the surface 0.29 eV (31%) too low and the 3 recombinations 0.28 eV (22%) too high. In rev-vdW-DF2, 29 differences between them of over 0.2 eV (0.87 on average) were 58% off, and 86% had the right sign. So rev-vdW-DF2 missed our pass mark (0.2 eV and 25%, with differences under 50% off and 85% right in sign). RPBE met it. Trends between faces are barely tested. No measured case had a halogen, a precursor or a large ligand, or was on Mo or a silicide.", "Against 9 binding energies of H, O and small molecules on Ru, Rh and Ir, derived from measurements, the mean absolute error was 0.33 eV (29% of the mean size) in rev-vdW-DF2, 0.49 (43%) in r²SCAN+rVV10, 0.33 (29%) in optB88-vdW and 0.29 (25%) in RPBE. In rev-vdW-DF2, all of them were too strong. RPBE's error is mostly that of NH₃ and two alkanes, which it binds too weakly or not at all. In rev-vdW-DF2, 7 differences between them of over 0.2 eV (0.61 on average) were 25% off, and 100% had the right sign. So rev-vdW-DF2 missed our pass mark (0.2 eV and 25%, with differences under 50% off and 85% right in sign). Trends between faces are barely tested. No measured case had a halogen, a precursor or a large ligand, or was on Mo or a compound."], "this_network": {"fragments": 79, "steps": {"with a saddle": 141, "with no saddle on their lowest proposed path": 2, "with an estimated top": 1, "dropped, since a fragment of theirs falls apart by itself": 1, "left out for want of a value": 2}, "layers": 12, "left_out": ["WH* + H* → W* + H2*", "WH2* + H* → WH* + H2*"]}, "how_steps_are_given": "Each functional's list is the reaction energy and the barrier (electronic, in eV), and log10 of the rate constant per second at 200, 300 and 400 °C. All are for the bare face, and count from reactants that lie apart, so crowding changes them. A rate is the constant times each reactant's coverage, and a landing's is for one site at its dose's pressure. The bonds and the prefactor are rev-vdW-DF2's, and the prefactor goes with the electronic barrier at 300 °C. The lists of fastest steps rank only scissions, chosen transfers and desorption, and not additions or most other reverse steps, which may be faster.", "cycle": {"simulation": "rev-vdW-DF2's at 350 °C", "outcome": "self-limited growth", "its last cycle's balance for each W atom, to two figures, without traces but with side reactions, which an endless supply of gas can make huge": "WH2Cp2(g) + 8.6e+06 O3(g) → W(s) + 8.9 CO2(g) + 1.1 CO(g) + 6 H2(g) + 1.3e+07 O2(g)", "route": "One closed route along that cycle's net flows, for one unit of W. Others run beside it, so its net reaction needn't be the balance.", "net": {"reaction": "WH2Cp2(g) + 20 O3(g) → W(s) + 10 CO2(g) + 6 H2(g) + 20 O2(g)", "electronic energy, and free energy at 200, 300 and 400 °C with each gas at 1 bar, in eV": {"rev-vdW-DF2": [-67.1, -77.39, -79.44, -81.45], "r²SCAN+rVV10": [-76.14, -86.44, -88.48, -90.49], "optB88-vdW": [-68.4, -78.7, -80.74, -82.75], "RPBE": [-70.13, -80.43, -82.47, -84.48]}, "agreement": "The functionals agree on the sign at 300 °C, where they differ by up to 9.04 eV, or 11% of its mean size.", "by_other_methods": {"about": "Enthalpy at 298 K, partly from measurement. The gases and the solid's free atoms are in each method, in Gaussians, with rev-vdW-DF2's vibrations. The atoms condense by their elements' measured enthalpies of sublimation (CRC Handbook, 2000), and a compound forms from its elements in rev-vdW-DF2. It has no spin–orbit coupling, whose lowering of a heavy atom would put deposition further downhill. No rate or simulation uses it. Against the tabulated enthalpies of 12 reductions of gaseous halides and oxides by H₂, the mean absolute error was 0.46 eV (20% of the mean size) in ωB97M-V, 0.55 (23%) in ωB97M(2) and 0.35 (15%) in CCSD(T). So ωB97M-V missed our pass mark (0.5 eV and 15%). On the 26 reactions by which the slabs' methods were checked, the mean absolute error was 0.72 eV (21% of the mean size) in ωB97M-V, 0.85 (25%) in ωB97M(2) and 0.32 (9.4%) in CCSD(T). On the 3 that burn ligands, the mean absolute error was 1.68 eV (2.7% of the mean size) in ωB97M-V, 1.68 (2.7%) in ωB97M(2) and 0.32 (2.1%) in CCSD(T) (on the 1 that gave a value). No scored case had Rh or Ir.", "enthalpy_at_25_°C_eV": {"CCSD(T)": -74.47, "ωB97M-V": -80.62, "ωB97M(2)": -79.35}}}, "doses": [{"dose": "WH2Cp2", "sum": "WH2Cp2(g) + 4 O* → W(s) + 2 CO2(g) + 6 H2(g) + 4 C2*", "steps": [{"step": "WH2Cp2(g) → WH2Cp2*", "rev-vdW-DF2": [-5.02, 0.0, 3.7, 3.6, 3.6], "r²SCAN+rVV10": [-5.53, 0.0, 3.7, 3.6, 3.6], "optB88-vdW": [-4.8, 0.0, 3.7, 3.6, 3.6], "RPBE": [-2.82, 0.0, 3.7, 3.6, 3.6]}, {"step": "WH2Cp2* → WHCp2* + H*", "rev-vdW-DF2": [-0.16, 0.25, 11.5, 11.9, 12.2], "r²SCAN+rVV10": [-0.29, 0.2, 12.0, 12.3, 12.5], "optB88-vdW": [-0.1, 0.3, 11.0, 11.5, 11.8], "RPBE": [-0.23, 0.23, 11.7, 12.1, 12.3], "bonds_at_the_saddle": "W–H 2.35 Å", "log10_prefactor": 14.1}, {"step": "WHCp2* → WCp2* + H*", "rev-vdW-DF2": [-0.19, 0.14, 12.1, 12.2, 12.4], "r²SCAN+rVV10": [-0.31, 0.14, 12.1, 12.3, 12.4], "optB88-vdW": [-0.13, 0.18, 11.6, 11.9, 12.0], "RPBE": [-0.13, 0.25, 11.0, 11.3, 11.6], "bonds_at_the_saddle": "W–H 2.36 Å", "log10_prefactor": 13.5}, {"step": "WCp2* → W(cyclo[CCHCHCHCH])(Cp)* + H*", "rev-vdW-DF2": [-0.73, 0.35, 10.6, 11.0, 11.3], "r²SCAN+rVV10": [-0.8, 0.35, 10.6, 11.0, 11.3], "optB88-vdW": [-0.79, 0.42, 9.8, 10.4, 10.8], "RPBE": [-0.84, 0.43, 9.7, 10.3, 10.7], "bonds_at_the_saddle": "C–H 1.53 Å", "log10_prefactor": 14.1}, {"step": "W(cyclo[CCHCHCHCH])(Cp)* → W(Cp)* + cyclo[CCHCHCHCH]*", "rev-vdW-DF2": [0.56, 0.95, 3.0, 4.7, 6.0], "r²SCAN+rVV10": [0.37, 1.03, 2.1, 4.0, 5.3], "optB88-vdW": [0.55, 0.93, 3.2, 4.9, 6.1], "RPBE": [0.27, 0.86, 3.9, 5.5, 6.6], "bonds_at_the_saddle": "W–C 3.32 Å", "log10_prefactor": 13.1}, {"step": "W(Cp)* → W* + (Cp)*", "note": "Its lowest proposed path only rose, with no saddle, so the barrier is a lower bound for that path.", "rev-vdW-DF2": [-0.06, 0.13, 11.3, 11.3, 11.3], "r²SCAN+rVV10": [-0.09, 0.14, 11.2, 11.2, 11.2], "optB88-vdW": [0.12, 0.33, 9.1, 9.5, 9.8], "RPBE": [0.57, 0.87, 3.4, 4.8, 5.8], "log10_prefactor": 12.4}, {"step": "(Cp)* → CHCHCHCHCH*", "rev-vdW-DF2": [-0.74, 0.48, 8.3, 9.1, 9.6], "r²SCAN+rVV10": [-0.9, 0.47, 8.3, 9.1, 9.6], "optB88-vdW": [-0.66, 0.5, 8.0, 8.9, 9.5], "RPBE": [-0.61, 0.5, 8.0, 8.8, 9.4], "bonds_at_the_saddle": "C–C 1.98 Å", "log10_prefactor": 13.2}, {"step": "cyclo[CCHCHCHCH]* → CHCHCHCHC*", "rev-vdW-DF2": [-1.03, 0.41, 9.3, 10.0, 10.5], "r²SCAN+rVV10": [-1.13, 0.45, 8.9, 9.7, 10.2], "optB88-vdW": [-1.03, 0.42, 9.2, 9.9, 10.4], "RPBE": [-1.02, 0.42, 9.2, 9.9, 10.4], "bonds_at_the_saddle": "C–C 1.94 Å", "log10_prefactor": 13.6}, {"step": "CHCHCHCHCH* → CHCHCHCHC* + H*", "rev-vdW-DF2": [-0.57, 0.38, 9.8, 10.5, 10.9], "r²SCAN+rVV10": [-0.68, 0.43, 9.3, 10.1, 10.6], "optB88-vdW": [-0.63, 0.35, 10.2, 10.8, 11.2], "RPBE": [-0.68, 0.33, 10.4, 10.9, 11.3], "bonds_at_the_saddle": "C–H 1.54 Å", "log10_prefactor": 13.8}, {"step": "CHCHCHCHC* → CHCCHCHC* + H*", "times": "2", "rev-vdW-DF2": [-0.84, 0.3, 10.7, 11.1, 11.3], "r²SCAN+rVV10": [-1.01, 0.26, 11.1, 11.4, 11.6], "optB88-vdW": [-0.77, 0.37, 9.9, 10.4, 10.8], "RPBE": [-0.81, 0.38, 9.8, 10.3, 10.7], "bonds_at_the_saddle": "C–H 1.42 Å", "log10_prefactor": 13.7}, {"step": "CHCCHCHC* → CCHCHC* + CH*", "times": "2", "rev-vdW-DF2": [-0.34, 0.93, 4.2, 5.8, 7.0], "r²SCAN+rVV10": [-0.53, 0.94, 4.1, 5.8, 6.9], "optB88-vdW": [-0.33, 0.95, 4.0, 5.7, 6.9], "RPBE": [-0.42, 0.95, 4.0, 5.7, 6.9], "bonds_at_the_saddle": "C–C 2.03 Å", "log10_prefactor": 14.0}, {"step": "CCHCHC* → CCHCC* + H*", "times": "2", "rev-vdW-DF2": [-0.03, 0.98, 3.6, 5.2, 6.4], "r²SCAN+rVV10": [-0.11, 1.03, 3.1, 4.8, 6.0], "optB88-vdW": [0.05, 1.07, 2.7, 4.5, 5.7], "RPBE": [0.05, 1.08, 2.6, 4.4, 5.6], "bonds_at_the_saddle": "C–H 1.41 Å", "log10_prefactor": 13.9}, {"step": "CCHCC* → CHC* + C2*", "times": "2", "rev-vdW-DF2": [-1.31, 0.26, 10.4, 10.8, 11.1], "r²SCAN+rVV10": [-1.62, 0.16, 11.5, 11.7, 11.9], "optB88-vdW": [-1.29, 0.31, 9.8, 10.4, 10.7], "RPBE": [-1.33, 0.33, 9.7, 10.2, 10.6], "bonds_at_the_saddle": "C–C 1.80 Å", "log10_prefactor": 13.1}, {"step": "CHC* → C2* + H*", "times": "2", "rev-vdW-DF2": [-0.15, 1.0, 3.8, 5.5, 6.7], "r²SCAN+rVV10": [-0.28, 1.04, 3.5, 5.2, 6.4], "optB88-vdW": [-0.13, 1.04, 3.5, 5.2, 6.4], "RPBE": [-0.12, 1.08, 3.0, 4.9, 6.1], "bonds_at_the_saddle": "C–H 1.61 Å", "log10_prefactor": 14.3}, {"step": "CH* → C* + H*", "times": "2", "rev-vdW-DF2": [0.11, 1.28, 0.6, 2.8, 4.4], "r²SCAN+rVV10": [0.01, 1.27, 0.7, 2.9, 4.4], "optB88-vdW": [0.17, 1.33, 0.1, 2.3, 4.0], "RPBE": [0.25, 1.32, 0.2, 2.5, 4.1], "bonds_at_the_saddle": "C–H 1.58 Å", "log10_prefactor": 14.1}, {"step": "C* + O* → CO*", "times": "2", "rev-vdW-DF2": [1.85, 2.49, -13.0, -8.4, -5.2], "r²SCAN+rVV10": [2.06, 2.76, -15.9, -10.8, -7.2], "optB88-vdW": [1.81, 2.45, -12.6, -8.0, -4.9], "RPBE": [1.53, 2.36, -11.6, -7.2, -4.2], "bonds_at_the_saddle": "C–O 1.88 Å", "log10_prefactor": 13.5}, {"step": "CO* + O* → CO2*", "times": "2", "rev-vdW-DF2": [1.52, 1.69, -5.3, -2.2, 0.0], "r²SCAN+rVV10": [1.7, 1.89, -7.4, -3.9, -1.4], "optB88-vdW": [1.53, 1.68, -5.2, -2.1, 0.1], "RPBE": [1.56, 1.71, -5.5, -2.4, -0.1], "bonds_at_the_saddle": "C–O 1.69 Å", "log10_prefactor": 12.7}, {"step": "CO2* → CO2(g)", "times": "2", "rev-vdW-DF2": [1.63, 1.63, -0.7, 2.3, 4.4], "r²SCAN+rVV10": [1.89, 1.89, -3.5, 0.0, 2.4], "optB88-vdW": [1.58, 1.58, -0.2, 2.7, 4.7], "RPBE": [0.7, 0.7, 9.2, 10.4, 11.3], "log10_prefactor": 16.6}, {"step": "2 H* → H2*", "times": "6", "rev-vdW-DF2": [1.03, 1.07, 2.5, 4.6, 6.0], "r²SCAN+rVV10": [1.21, 1.23, 0.6, 3.0, 4.8], "optB88-vdW": [1.0, 1.05, 2.8, 4.7, 6.1], "RPBE": [1.01, 1.06, 2.7, 4.7, 6.1], "bonds_at_the_saddle": "H–H 1.05 Å", "log10_prefactor": 14.0}, {"step": "H2* → H2(g)", "times": "6", "rev-vdW-DF2": [0.43, 0.43, 10.3, 11.0, 11.5], "r²SCAN+rVV10": [0.58, 0.58, 8.8, 9.7, 10.4], "optB88-vdW": [0.37, 0.37, 11.0, 11.5, 11.9], "RPBE": [0.25, 0.25, 12.2, 12.6, 12.8], "log10_prefactor": 14.8}, {"step": "W* → W(s)", "reaction_energy_eV": {"rev-vdW-DF2": -1.3, "r²SCAN+rVV10": -1.36, "optB88-vdW": -1.22, "RPBE": -1.2}}]}, {"dose": "O3", "sum": "20 O3(g) + 4 C2* → 8 CO2(g) + 20 O2(g) + 4 O*", "steps": [{"step": "O3(g) → O2* + O*", "times": "20", "note": "No minimum was found for O3*, whose pieces stand for it.", "rev-vdW-DF2": [-7.22, 0.0, 5.1, 5.0, 5.0], "r²SCAN+rVV10": [-7.71, 0.0, 5.1, 5.0, 5.0], "optB88-vdW": [-7.33, 0.0, 5.1, 5.0, 5.0], "RPBE": [-6.45, 0.0, 5.1, 5.0, 5.0]}, {"step": "C2* + O* → CCO*", "times": "4", "rev-vdW-DF2": [2.29, 2.89, -17.4, -12.1, -8.3], "r²SCAN+rVV10": [2.57, 3.2, -20.7, -14.8, -10.6], "optB88-vdW": [2.31, 2.9, -17.4, -12.1, -8.3], "RPBE": [2.12, 2.87, -17.2, -11.9, -8.1], "bonds_at_the_saddle": "C–O 1.58 Å", "log10_prefactor": 13.4}, {"step": "CCO* → CO* + C*", "times": "4", "rev-vdW-DF2": [-0.27, 0.83, 4.9, 6.5, 7.6], "r²SCAN+rVV10": [-0.43, 0.89, 4.3, 6.0, 7.1], "optB88-vdW": [-0.26, 0.77, 5.6, 7.0, 8.0], "RPBE": [-0.22, 0.62, 7.2, 8.3, 9.2], "bonds_at_the_saddle": "C–C 1.76 Å", "log10_prefactor": 13.8}, {"step": "O2* → O2(g)", "times": "20", "rev-vdW-DF2": [1.62, 1.62, -0.9, 2.0, 4.0], "r²SCAN+rVV10": [1.41, 1.41, 1.3, 3.8, 5.5], "optB88-vdW": [1.65, 1.65, -1.2, 1.7, 3.7], "RPBE": [1.17, 1.17, 3.9, 5.9, 7.3], "log10_prefactor": 16.2}, {"step": "C* + O* → CO*", "times": "4", "values": "as above"}, {"step": "CO* + O* → CO2*", "times": "8", "values": "as above"}, {"step": "CO2* → CO2(g)", "times": "8", "values": "as above"}]}]}, "competing_reactions": {"fastest_steps_of_each_reactant_and_ligand": {"WH2Cp2*": [{"step": "WH2Cp2* → WHCp2* + H*", "values": "as above"}, {"step": "WH2Cp2* → WH2(Cp)* + (Cp)*", "rev-vdW-DF2": [-0.29, 0.46, 8.0, 8.8, 9.4], "r²SCAN+rVV10": [-0.49, 0.41, 8.6, 9.4, 9.8], "optB88-vdW": [-0.3, 0.52, 7.5, 8.4, 9.0], "RPBE": [-0.63, 0.4, 8.7, 9.4, 9.9], "bonds_at_the_saddle": "W–C 2.75 Å", "log10_prefactor": 12.9}, {"step": "WH2Cp2* → WH2(cyclo[CCHCHCHCH])(Cp)* + H*", "rev-vdW-DF2": [-0.81, 0.75, 6.8, 8.0, 8.8], "r²SCAN+rVV10": [-0.9, 0.83, 6.0, 7.3, 8.3], "optB88-vdW": [-0.81, 0.79, 6.4, 7.7, 8.6], "RPBE": [-0.84, 0.8, 6.3, 7.6, 8.5], "bonds_at_the_saddle": "C–H 1.69 Å", "log10_prefactor": 14.6}, {"step": "WH2Cp2* → WH2Cp2(g)", "rev-vdW-DF2": [5.02, 5.02, -36.2, -26.7, -20.1], "r²SCAN+rVV10": [5.53, 5.53, -41.6, -31.2, -24.0], "optB88-vdW": [4.8, 4.8, -33.9, -24.9, -18.5], "RPBE": [2.82, 2.82, -12.7, -7.4, -3.7], "log10_prefactor": 17.4}], "(Cp)*": [{"step": "(Cp)* → CHCHCHCHCH*", "values": "as above"}, {"step": "(Cp)* → cyclo[CCHCHCHCH]* + H*", "rev-vdW-DF2": [-0.29, 0.91, 5.3, 6.8, 7.8], "r²SCAN+rVV10": [-0.45, 0.95, 4.9, 6.5, 7.5], "optB88-vdW": [-0.25, 0.95, 4.9, 6.5, 7.5], "RPBE": [-0.27, 0.94, 5.1, 6.6, 7.6], "bonds_at_the_saddle": "C–H 1.63 Å", "log10_prefactor": 14.8}, {"step": "(Cp)* + O* → cyclo[CCHCHCHCH]* + OH*", "rev-vdW-DF2": [1.0, 1.45, -1.2, 1.3, 3.1], "r²SCAN+rVV10": [0.96, 1.54, -2.0, 0.6, 2.5], "optB88-vdW": [1.02, 1.49, -1.6, 1.0, 2.8], "RPBE": [1.02, 1.51, -1.8, 0.8, 2.7], "bonds_at_the_saddle": "C–H 1.56 Å, H–O 1.15 Å", "log10_prefactor": 14.1}]}, "the_precursor_alone": {"about": "One dose and purge of the precursor on the clean face at 400 °C, in rev-vdW-DF2's simulation.", "gases_given_off_less_taken_up_per_nm2": {"H2(g)": 8.4, "WH2Cp2(g)": -1.6, "C2H2(g)": 0.051}, "left_on_each_nm2": {"C2*": 4.7, "CCHCC*": 1.3, "CHCCHCHC*": 0.13}, "one_of_its_routes": "WH2Cp2(g) → W(s) + 2 CCHCC* + 5 H2(g) + C2*", "steps": [{"step": "WH2Cp2(g) → WH2Cp2*", "values": "as above"}, {"step": "WH2Cp2* → WHCp2* + H*", "values": "as above"}, {"step": "WHCp2* → WCp2* + H*", "values": "as above"}, {"step": "WCp2* → W(cyclo[CCHCHCHCH])(Cp)* + H*", "values": "as above"}, {"step": "W(cyclo[CCHCHCHCH])(Cp)* → W(Cp)* + cyclo[CCHCHCHCH]*", "values": "as above"}, {"step": "W(Cp)* → W* + (Cp)*", "values": "as above"}, {"step": "(Cp)* → CHCHCHCHCH*", "values": "as above"}, {"step": "cyclo[CCHCHCHCH]* → CHCHCHCHC*", "values": "as above"}, {"step": "CHCHCHCHCH* → CHCHCHCHC* + H*", "values": "as above"}, {"step": "CHCHCHCHC* → CHCCHCHC* + H*", "times": "2", "values": "as above"}, {"step": "CHCCHCHC* → CCHCHC* + CH*", "times": "2", "values": "as above"}, {"step": "CCHCHC* → CCHCC* + H*", "times": "2", "values": "as above"}, {"step": "CH* → C* + H*", "times": "2", "values": "as above"}, {"step": "2 C* → C2*", "rev-vdW-DF2": [-0.17, 1.71, -4.8, -1.7, 0.5], "r²SCAN+rVV10": [-0.07, 1.87, -6.5, -3.1, -0.7], "optB88-vdW": [-0.24, 1.65, -4.1, -1.1, 1.0], "RPBE": [-0.37, 1.5, -2.5, 0.2, 2.2], "bonds_at_the_saddle": "C–C 2.04 Å", "log10_prefactor": 13.4}, {"step": "2 H* → H2*", "times": "5", "values": "as above"}, {"step": "H2* → H2(g)", "times": "5", "values": "as above"}, {"step": "W* → W(s)", "values": "as above"}]}, "by_thermodynamics": {"about": "Each reactant's most favourable overall reaction by itself or with the film, whatever its rate, among the calculated solids and this network's gases, by rev-vdW-DF2's free energy at 300 °C.", "WH2Cp2": {"reaction": "9 W(s) + WH2Cp2(g) → 10 WC(s) + 6 H2(g)", "electronic energy, and free energy at 200, 300 and 400 °C with each gas at 1 bar, in eV": {"rev-vdW-DF2": [-6.65, -10.3, -10.79, -11.28], "r²SCAN+rVV10": [-6.09, -9.73, -10.22, -10.72], "optB88-vdW": [-6.27, -9.92, -10.41, -10.9], "RPBE": [-3.11, -6.76, -7.25, -7.74]}, "agreement": "The functionals agree on the sign at 300 °C, where they differ by up to 3.54 eV, or 37% of its mean size."}, "O3": {"reaction": "1.085 W(s) + O3(g) → 0.06383 W17O47(s)", "electronic energy, and free energy at 200, 300 and 400 °C with each gas at 1 bar, in eV": {"rev-vdW-DF2": [-10.59, -9.59, -9.39, -9.2], "r²SCAN+rVV10": [-11.29, -10.28, -10.08, -9.89], "optB88-vdW": [-11.06, -10.06, -9.86, -9.67], "RPBE": [-9.61, -8.6, -8.4, -8.21]}, "agreement": "The functionals agree on the sign at 300 °C, where they differ by up to 1.68 eV, or 18% of its mean size."}}, "decomposition_in_the_gas": {"method": "Single points in Gaussian bases in our DFT code, on PBE0-D3(BJ) structures, for the single steps that a search with the learned potential OrbMol-v2 found likeliest. Saddles have transition-state theory's rates, and bonds that break without one a ceiling, from rejoining at every collision. The rates are for 10 Pa of the vapour in 100 Pa of N2, and are forward ones alone, so less is lost where the products rejoin. Surfaces, chains and routes of several steps aren't counted, and can be far faster. Against 5 measured rates of silanes' and aluminium alkyls' eliminations at high pressure, the rates were off by a mean factor of 18.1 in ωB97M-V, 19.8 in PBE0-D3(BJ) and 86.0 in r²SCAN-D4. As free-energy barriers, in ωB97M-V, 8 differences between them of over 0.2 eV (0.68 on average) were 29% off, and 100% had the right sign. So ωB97M-V missed our pass mark (tenfold, with differences under 50% off and 85% right in sign). No transition metal's rate was checked, nor the slowing at low pressure. These rates aren't in the simulation.", "WH2Cp2": {"fastest_at_400_°C": "WH2Cp2 → WCp2 + H2", "doubts": ["Some of these results are doubtful; see the notes after them."], "log10 of a ceiling on the calculated channels' forward rate per second at 200, 300 and 400 °C": {"ωB97M-V": [0.0, 3.2, 5.3], "PBE0-D3(BJ)": [-0.8, 2.5, 4.8], "r²SCAN-D4": [-0.6, 2.7, 5.0], "ωB97M(2)": [-3.0, 0.8, 3.4], "CCSD(T)": [-1.4, 2.0, 4.4]}, "notes_on_the_results": {"doubts": ["The fastest channel, WH2Cp2 → WCp2 + H2, needs a change of spin, so its real rate may be lower by many powers of ten."]}}, "O3": {"fastest_at_400_°C": "O3 → O2 + O", "log10 of a ceiling on the calculated channels' forward rate per second at 200, 300 and 400 °C": {"ωB97M-V": [0.5, 1.8, 2.7], "PBE0-D3(BJ)": [0.5, 1.8, 2.7], "r²SCAN-D4": [-1.4, 0.2, 1.4], "ωB97M(2)": [0.3, 1.6, 2.5], "CCSD(T)": [-1.6, 0.1, 1.3]}}}}, "simulated_growth": {"about": "Simulated every 25 °C. Growth is the metal's atoms a nm² in the last cycle, and counts from 0.15. It's unlimited, as in chemical vapour deposition, if it's over 30 or if a dose of the precursor by itself still deposits over a quarter as much after 200 to 1,900 s of it, on the shared steps, which lack any traps or routes that this cycle's add. That deposit may then still be changing, by tenfold or more. What one reactant deposits otherwise is named at about that share, and etching is a net loss of the metal. Such rates assume an endless supply of gas. Self-limited growth needn't be saturated, since the cycle may clear the residues that stop a reactant by itself. A window is where growth is self-limited, the metal's share of the deposit is within 9 at.% of the film's, the precursor doesn't go on depositing with its residues, and no foreign solid is named. One is named only if it's favoured at the end of every dose (in unlimited growth, of the precursor's), among the elements and the incomplete set of compounds, nearly all binary, that were calculated. The face also has to hold over one atom a nm² of each of its foreign elements, even if only in whole ligands, so a solid may be favoured within a window too. Of several, the one that gains most for each of its atoms is named, though another may be more stable. Where the cycles swing, and no solid passes that test in all of them, one that passes it in over half of them is named. All four functionals put every checked deposition from a halide, a carbonyl or RuO4 too far uphill, by about half of its enthalpy's mean size, so a lack of growth, or etching, may be false even where they agree.", "doubt": "With O2 or O3 alone, all 12 checked published processes of Co, Cu, Ni and W gave oxides, which can't grow in these cycles, so the growth of metallic W is probably false. As the precursor lands, a ligand already lets go of much of its hold on the metal, so its binding includes that, and its first barriers aren't those of the whole molecule. Whether a search finds such a form is partly chance, and can make similar precursors' binding differ by over 2 eV. The precursor's carbon has no sink in the model's main runs, so any that stays shuts the face, and limits the growth by assumption. A lack of deposition by the precursor alone, or a window's upper end, is therefore no sign that it's stable. In the other limit, if its carbon can also become graphite with no barrier, which may be too easy, the precursor alone first goes on depositing at 150 °C in rev-vdW-DF2. Only bare C atoms and chains become graphite, so any other fragments can jam the face, and delay that by over 100 K. Near or below the simulated amounts of O*, DFT's layers rebuild the face or react, so their saturation is unsure, and a real face may go on reacting. Whether rev-vdW-DF2 has a window rests on which adsorbates are assumed to crowd each other.", "rev-vdW-DF2": {"outcomes": {"50 to 250 °C": "no growth of W, with solid W17O47 favoured", "275 °C": "self-limited growth, with solid W17O47 favoured", "300 to 650 °C": "self-limited growth"}, "°C": [100, 150, 200, 250, 300, 350, 400], "W in a cycle": [0, 0, 0, 0, 1.8, 1.8, 1.8], "W from the precursor alone, with no sink for its carbon": [0, 0, 0, 0, 0, 0, 0], "W from the precursor alone, if its residues can form solids, and its carbon graphite, with no barrier": [0, 0.72, 2.1, 7.6, 89, 930, 7000], "where_the_layer_swings_from_cycle_to_cycle_so_that_the_last_ones'_mean_is_given": "125 and 175 °C", "C left in broken ligands by its first dose": [18, 18, 18, 17, 17, 16, 15], "at_250_°C_where_the_cycles_give_no_growth": {"left_on_each_nm2": {"O*": 19, "WO(Cp)*": 3.0}, "most_limiting_step": "The face is still slowly filling with C, of which the doses remove less than they bring."}}, "r²SCAN+rVV10": {"outcomes": {"50 to 75 °C": "no growth of W, with solid W17O47 favoured", "100 °C": "no growth of W, with solid WO3 favoured", "125 to 175 °C": "no growth of W, with solid W17O47 favoured", "200 °C": "no growth of W, with solid WO3 favoured", "225 to 300 °C": "no growth of W, with solid W17O47 favoured", "325 to 350 °C": "self-limited growth, with solid W17O47 favoured", "375 °C": "self-limited growth, with solid WO2 favoured", "400 to 650 °C": "self-limited growth"}, "°C": [100, 150, 200, 250, 300, 350, 400], "W in a cycle": [0, 0, 0, 0, 0, 1.8, 1.8], "W from the precursor alone, with no sink for its carbon": [0, 0, 0, 0, 0, 0, 0], "W from the precursor alone, if its residues can form solids, and its carbon graphite, with no barrier": [0, 0.017, 1.6, 3.0, 22, 220, 1900], "C left in broken ligands by its first dose": [15, 18, 18, 18, 17, 16, 16], "at_300_°C_where_the_cycles_give_no_growth": {"left_on_each_nm2": {"O*": 19, "WO(Cp)*": 3.0}, "most_limiting_step": "W(Cp)* → W* + (Cp)*, in the dose and purge of WH2Cp2. Its barrier on the bare face is 0.14 eV. Made ten times faster both ways, it raises the growth a few cycles later from 4.2e-07 to 3.8e-06, the most of 1 tried that pile up no residue. Over the last 20 of 200 more cycles the mean growth is 3.8e-06 with that haste, and 4.8e-07 without. It makes a bare adatom, which real growth may not need."}}, "optB88-vdW": {"outcomes": {"50 to 250 °C": "no growth of W, with solid W17O47 favoured", "275 to 300 °C": "self-limited growth, with solid W17O47 favoured", "325 to 650 °C": "self-limited growth"}, "°C": [100, 150, 200, 250, 300, 350, 400], "W in a cycle": [0, 0, 0, 0, 1.8, 1.8, 1.8], "W from the precursor alone, with no sink for its carbon": [0, 0, 0, 0, 0, 0, 0], "W from the precursor alone, if its residues can form solids, and its carbon graphite, with no barrier": [0, 0.89, 2.0, 6.6, 82, 880, 6200], "C left in broken ligands by its first dose": [18, 18, 18, 17, 17, 16, 16], "at_250_°C_where_the_cycles_give_no_growth": {"left_on_each_nm2": {"O*": 20, "WO(Cp)*": 3.0}}}, "RPBE": {"outcomes": {"50 to 175 °C": "no growth of W, with solid WO3 favoured", "200 to 300 °C": "self-limited growth, with solid W17O47 favoured", "325 to 650 °C": "self-limited growth"}, "°C": [100, 150, 200, 250, 300, 350, 400], "W in a cycle": [0, 0, 1.5, 1.6, 1.5, 1.4, 1.4], "W from the precursor alone, with no sink for its carbon": [0, 0, 0, 0, 0, 0, 0], "W from the precursor alone, if its residues can form solids, and its carbon graphite, with no barrier": [0.15, 2.3, 26, 450, 5000, 37000, 100000], "earlier_cycles_that_did_grow_where_the_last_doesn't,_if_ten_or_more": {"150 °C": 33, "175 °C": 53}, "C left in broken ligands by its first dose": [18, 18, 17, 16, 15, 14, 14], "at_175_°C_where_the_cycles_give_no_growth": {"left_on_each_nm2": {"O*": 14, "WO(Cp)*": 3.0}}}, "rev-vdW-DF2, if every adsorbate crowds every other": {"50 to 125 °C": "no growth of W, with solid W17O47 favoured", "150 to 400 °C": "no growth of W, with solid C favoured", "425 to 650 °C": "no growth of W, with solid W17O47 favoured"}}, "one_simulated_cycle": {"about": "Cycle 3 of rev-vdW-DF2's simulation at 350 °C, on each nm². Only the largest amounts are given.", "doses": [{"dose": "WH2Cp2", "gases_given_off_less_taken_up": {"H2(g)": 11, "CO(g)": 1.9, "WH2Cp2(g)": -1.8, "CO2(g)": 1.7}, "left_after_its_purge": {"O*": 14, "C2*": 6.9, "CCHCC*": 0.11}}, {"dose": "O3", "gases_given_off_less_taken_up": {"O2(g)": 23000000, "O3(g)": -15000000, "CO2(g)": 14, "H2(g)": 0.058, "CO(g)": 0.029}, "left_after_its_purge": {"O*": 19}}]}, "simulated_window_up_to_400_°C": {"rev-vdW-DF2": "300 to 400 °C", "r²SCAN+rVV10": "400 °C", "optB88-vdW": "325 to 400 °C", "RPBE": "325 to 400 °C", "agreement": "All have one, and share 400 °C.", "rev-vdW-DF2, if every adsorbate crowds every other": "none", "rev-vdW-DF2, if the steps whose tops weren't found have no barrier": "300 to 400 °C", "what the precursor's own deposition leaves of each window if its carbon can also become graphite with no barrier": {"rev-vdW-DF2": "none", "r²SCAN+rVV10": "none", "optB88-vdW": "none", "RPBE": "none"}, "caveat": "Within rev-vdW-DF2's window, a long dose of the precursor by itself favours solid C. It might go on decomposing on that solid, which the model can't show, so a real window may end far lower.", "solids_within_a_cycle": "At 350 °C rev-vdW-DF2 favours solid C after WH2Cp2, by 1.22 eV an atom; and W17O47 after O3, by 1.85 eV an atom. The model keeps such atoms on top, for another dose to remove, so a real film may be less pure, or that solid.", "self-limited growth, without the window's other conditions": {"rev-vdW-DF2": "275 to 400 °C", "r²SCAN+rVV10": "325 to 400 °C", "optB88-vdW": "275 to 400 °C", "RPBE": "200 to 400 °C"}}}